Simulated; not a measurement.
{"material": "amorphous SiO₂/largely crystalline HfO₂ with an oxide layer of 50% Ba and 50% In", "family": "dipole layers between amorphous silica and largely crystalline hafnia", "design": {"dopant": "In", "codopant": "Ba", "share": 50}, "added_cations_1e14_per_cm2": {"Ba": 3.63, "In": 3.63}, "method": "Learned potentials made this structure. NEP89 quenched the two films, and PET-MAD relaxed them, and then, with every mass set to 25 u, melted the middle of the stack at 5000 K, held it at 3200 K for 4.5 ps, cooled it to 1400 K in 9 ps and then to 100 K, and relaxed it. r²SCAN at 500 eV (PAW, Γ point, dipole correction) then relaxed it for up to 12 steps, towards 0.12 eV/Å. Atoms tagged 0 stayed where the potentials put them, and those tagged 2 moved as one body. The undoped stacks' and crystalline oxides' values were calculated beforehand in the DFT code, with the same PAW files. A threshold shift is the vacuum step of a blank, which is the same stack with a layer of HfO₂, less this stack's.", "check_against_measurements": "This method missed its check: for six elements, differences between mean shifts were 0.32 V off, where 0.25 was allowed and predicting no change gives 0.44. That supports a large change's direction, and not its size. The other quantities are unchecked. No measured shift was compared for Ba. No measured shift was compared for In.", "limits": "There is no silicon channel, gate metal or fixed charge, and the layer was put at the interface by hand. The potentials have no explicit long-range electrostatics. PET-MAD's energies favour large dipoles more than r²SCAN's do, so it probably exaggerates differences between layers. The slab's free faces can set its gap. The melt's height is fixed by an assumed volume for each oxide, which the added thickness mostly repeats.", "note": "This is one small glass. Its step scatters from glass to glass by 0.6 to 1.2 V, depending on the layer, so only the mean of many is a prediction. A state's shares are as the DFT code divides it among the atoms, and another division would give other shares.", "zero_of_the_shifts": "The blank only adds HfO₂ to HfO₂, which should shift nothing, yet its vacuum step lies 0.26 ± 0.05 V from that of the stack with no layer, for an unknown cause. So the zero of these shifts is unsure by about that much, and those from the blank were mostly more negative than the measured ones.", "threshold_shift_of_all_cells_V": {"mean": -0.942, "standard_error": 0.076, "cells": 127, "mean_from_the_stack_with_no_layer": -0.672}, "r2SCAN": {"vacuum_step_hafnia_less_silica_eV": -1.009, "slab_gap_eV": 2.803, "highest_filled_state_shares": {"O": 0.95, "Si": 0.0, "Hf": 0.05, "In": 0.0, "Ba": 0.0}, "lowest_empty_state_shares": {"O": 0.52, "Si": 0.01, "Hf": 0.05, "In": 0.41, "Ba": 0.01}, "threshold_shift_V": -0.693, "largest_force_left_eV_per_angstrom": 0.058, "dopants": {"Ba": {"effective_coordination_number": 6.49, "oxygen_bond_angstrom": 2.768, "share_of_its_oxygens_on_Si": 0.57, "share_of_its_oxygens_on_Hf": 0.43}, "In": {"effective_coordination_number": 4.46, "oxygen_bond_angstrom": 2.138, "share_of_its_oxygens_on_Si": 0.15, "share_of_its_oxygens_on_Hf": 0.69}}, "Si_O_Si_bridges": 44, "oxygens_on_one_Si": 8, "O_O_bonds": 0}, "structure_from_the_learned_potentials": {"cell_angstrom": [10.5, 10.5, 29.0], "elements": "O O O O O Si Si Si Si O Si Si O O O O O O O O Si Si O O Si Si O O O O Si O O Si Si O O Si O O Si Si Si Si O Si O O O O O O Si Si O O O Si O O O O O Si O O O O O Si O O Hf O Hf Hf Hf Hf O O O O O O O O O O O Hf O O O O O O O O O O O O O O Hf Hf Hf O O O O O Hf Hf Hf O O O O O Hf Hf Hf Hf Hf Hf O Hf O Hf Hf O O O O O Hf Hf O O Hf O O O O In O Ba O O In In O In O O Ba O O Ba Ba O", "tags": "011010011110010011100101011000111100001111111011100001110000000000111001221111211121211221222121121212211212212121211212122122221122111121222112111111111111111111", "positions_angstrom": [[1.5, 6.109, 8.494], [3.926, 2.73, 10.855], [9.852, 9.375, 11.819], [9.453, 1.032, 5.167], [8.379, 0.061, 15.901], [4.208, 8.184, 6.172], [9.647, 2.476, 5.962], [10.041, 6.925, 14.725], [9.873, 7.721, 11.799], [4.572, 10.232, 11.111], [8.076, 4.788, 9.325], [3.072, 6.487, 8.36], [7.533, 4.379, 7.863], [3.012, 0.096, 14.282], [8.498, 3.562, 5.548], [2.8, 2.696, 7.486], [2.055, 1.452, 9.716], [7.008, 1.706, 18.173], [8.446, 6.98, 11.961], [9.347, 2.106, 7.525], [7.524, 4.675, 6.277], [2.809, 1.61, 13.807], [7.769, 8.031, 7.606], [0.192, 7.319, 13.168], [6.704, 9.218, 7.635], [0.011, 6.552, 8.829], [8.649, 7.703, 14.966], [3.265, 4.152, 5.402], [8.193, 6.123, 5.892], [9.105, 8.671, 5.366], [2.289, 2.5, 10.968], [2.041, 1.556, 12.332], [9.286, 0.337, 9.639], [7.277, 2.178, 11.023], [9.963, 10.041, 5.678], [0.976, 9.902, 5.159], [5.645, 8.907, 6.45], [2.952, 1.328, 8.35], [6.522, 1.23, 9.969], [9.885, 5.306, 14.587], [7.212, 7.359, 10.941], [4.295, 6.483, 11.451], [8.68, 10.194, 10.996], [4.751, 3.31, 12.11], [9.615, 5.252, 9.132], [2.338, 2.895, 5.929], [4.096, 2.664, 13.472], [3.69, 6.583, 9.91], [7.289, 6.142, 9.84], [3.351, 7.867, 7.525], [0.69, 3.065, 5.797], [9.98, 10.101, 7.3], [4.397, 5.188, 6.04], [5.337, 0.09, 9.792], [5.85, 9.23, 9.005], [5.735, 7.266, 11.551], [5.934, 4.643, 5.837], [2.359, 10.478, 5.774], [3.961, 5.355, 7.608], [3.424, 9.337, 5.352], [2.252, 0.192, 7.406], [2.692, 1.472, 5.179], [4.458, 0.77, 8.614], [8.807, 7.499, 6.499], [10.143, 7.243, 7.362], [4.354, 6.725, 5.425], [0.027, 7.393, 10.301], [8.214, 1.045, 11.805], [7.987, 3.461, 10.28], [9.003, 0.622, 8.082], [7.481, 0.161, 7.652], [3.27, 7.147, 12.485], [3.958, 5.101, 23.412], [5.108, 3.35, 23.837], [8.406, 8.717, 19.678], [5.497, 3.315, 18.653], [0.356, 6.989, 18.127], [7.673, 8.762, 16.369], [10.358, 3.36, 23.841], [9.399, 6.918, 19.731], [1.507, 3.367, 20.206], [1.612, 10.433, 20.123], [2.666, 3.358, 23.788], [9.325, 10.496, 19.411], [5.428, 5.102, 22.023], [1.97, 2.522, 14.884], [9.598, 5.192, 17.878], [5.427, 8.603, 22.021], [10.354, 10.359, 23.836], [5.497, 10.275, 18.557], [7.912, 10.357, 23.787], [7.954, 8.607, 21.829], [5.429, 1.605, 22.018], [4.08, 10.246, 20.018], [2.663, 10.355, 23.784], [0.635, 7.204, 15.891], [1.664, 5.153, 18.062], [2.707, 1.61, 21.829], [9.325, 3.322, 19.723], [2.705, 8.609, 21.824], [1.511, 3.845, 11.137], [5.105, 10.354, 23.834], [5.102, 6.852, 23.836], [4.582, 4.939, 12.028], [5.556, 6.836, 18.527], [1.293, 10.36, 22.311], [2.908, 1.545, 19.743], [7.956, 5.106, 21.832], [10.354, 6.856, 23.837], [4.068, 6.877, 19.959], [7.911, 6.86, 23.787], [2.003, 2.279, 17.918], [6.546, 3.354, 22.311], [8.205, 1.592, 19.779], [1.296, 3.36, 22.313], [6.844, 10.39, 20.175], [6.831, 6.745, 20.137], [7.958, 1.609, 21.83], [6.903, 8.601, 18.337], [7.915, 3.357, 23.788], [2.954, 5.181, 19.732], [3.956, 8.603, 23.41], [9.206, 8.607, 23.415], [8.222, 5.16, 19.645], [6.542, 6.854, 22.312], [9.209, 5.106, 23.416], [2.662, 6.859, 23.78], [3.961, 1.603, 23.412], [1.513, 6.845, 20.072], [0.428, 3.56, 18.472], [6.544, 10.355, 22.311], [0.177, 8.609, 22.025], [9.959, 2.59, 16.993], [6.833, 3.375, 20.213], [1.67, 8.505, 18.017], [6.039, 7.012, 16.378], [9.21, 1.609, 23.416], [2.833, 8.637, 19.676], [0.179, 1.612, 22.025], [2.707, 5.104, 21.827], [1.291, 6.858, 22.308], [4.359, 8.558, 18.128], [6.887, 4.993, 18.13], [0.177, 5.108, 22.023], [7.644, 8.952, 10.695], [5.731, 4.976, 15.837], [5.125, 3.044, 16.553], [1.85, 4.988, 13.314], [9.293, 8.388, 17.652], [3.695, 5.196, 15.359], [9.062, 4.174, 16.059], [6.83, 1.537, 16.038], [5.884, 10.147, 16.439], [3.047, 3.473, 16.398], [4.478, 1.513, 18.408], [4.019, 3.39, 20.021], [0.317, 0.137, 16.927], [7.293, 3.53, 15.317], [4.401, 5.098, 18.18], [2.378, 9.468, 11.61], [3.595, 8.233, 15.518], [6.3, 2.866, 12.116]]}, "structure_after_r2SCAN": {"cell_angstrom": [10.5, 10.5, 29.0], "elements": "O O O O O Si Si Si Si O Si Si O O O O O O O O Si Si O O Si Si O O O O Si O O Si Si O O Si O O Si Si Si Si O Si O O O O O O Si Si O O O Si O O O O O Si O O O O O Si O O Hf O Hf Hf Hf Hf O O O O O O O O O O O Hf O O O O O O O O O O O O O O Hf Hf Hf O O O O O Hf Hf Hf O O O O O Hf Hf Hf Hf Hf Hf O Hf O Hf Hf O O O O O Hf Hf O O Hf O O O O In O Ba O O In In O In O O Ba O O Ba Ba O", "tags": "011010011110010011100101011000111100001111111011100001110000000000111001221111211121211221222121121212211212212121211212122122221122111121222112111111111111111111", "positions_angstrom": [[1.5, 6.109, 8.494], [3.881, 2.83, 10.752], [9.852, 9.48, 11.772], [9.453, 1.032, 5.167], [8.63, 0.591, 15.38], [4.208, 8.184, 6.172], [9.647, 2.476, 5.962], [10.204, 7.264, 14.526], [9.9, 7.835, 11.678], [4.587, 10.269, 11.124], [8.084, 4.813, 9.315], [3.072, 6.487, 8.36], [7.533, 4.379, 7.863], [2.822, 0.295, 14.177], [8.498, 3.562, 5.548], [2.8, 2.696, 7.486], [2.031, 1.458, 9.684], [7.225, 2.26, 17.693], [8.514, 7.032, 11.891], [9.347, 2.106, 7.525], [7.524, 4.675, 6.277], [2.725, 1.805, 13.676], [7.769, 8.031, 7.606], [0.35, 7.484, 12.952], [6.704, 9.218, 7.635], [0.018, 6.568, 8.807], [8.858, 8.137, 14.627], [3.265, 4.152, 5.402], [8.193, 6.123, 5.892], [9.105, 8.671, 5.366], [2.237, 2.621, 10.833], [1.954, 1.743, 12.22], [9.283, 0.403, 9.639], [7.256, 2.223, 10.986], [9.963, 10.041, 5.678], [0.976, 9.902, 5.159], [5.645, 8.907, 6.45], [2.952, 1.328, 8.35], [6.524, 1.246, 9.942], [9.991, 5.663, 14.549], [7.248, 7.398, 10.909], [4.314, 6.588, 11.405], [8.654, 10.27, 10.985], [4.714, 3.408, 12.002], [9.62, 5.282, 9.145], [2.338, 2.895, 5.929], [4.067, 2.756, 13.357], [3.72, 6.634, 9.87], [7.292, 6.17, 9.817], [3.351, 7.867, 7.525], [0.69, 3.065, 5.797], [9.98, 10.101, 7.3], [4.397, 5.188, 6.04], [5.341, 0.098, 9.792], [5.849, 9.236, 9.007], [5.784, 7.308, 11.539], [5.934, 4.643, 5.837], [2.359, 10.478, 5.774], [3.961, 5.355, 7.608], [3.424, 9.337, 5.352], [2.252, 0.192, 7.406], [2.692, 1.472, 5.179], [4.458, 0.77, 8.614], [8.807, 7.499, 6.499], [10.143, 7.243, 7.362], [4.354, 6.725, 5.425], [0.03, 7.514, 10.187], [8.178, 1.108, 11.803], [8.0, 3.486, 10.26], [9.003, 0.622, 8.082], [7.481, 0.161, 7.652], [3.285, 7.3, 12.39], [4.226, 5.713, 22.944], [5.376, 3.962, 23.369], [8.668, 9.379, 19.216], [5.774, 3.87, 18.172], [0.602, 7.591, 17.775], [7.925, 9.348, 15.926], [10.626, 3.971, 23.373], [9.633, 7.579, 19.355], [1.8, 3.973, 19.768], [1.876, 11.024, 19.67], [2.934, 3.969, 23.32], [9.609, 11.128, 18.966], [5.696, 5.713, 21.555], [1.946, 2.789, 14.717], [9.929, 5.806, 17.603], [5.695, 9.214, 21.553], [10.622, 10.97, 23.368], [5.761, 10.892, 18.086], [8.18, 10.969, 23.319], [8.222, 9.218, 21.361], [5.697, 2.216, 21.55], [4.357, 10.847, 19.565], [2.931, 10.966, 23.316], [0.85, 7.653, 15.592], [1.979, 5.697, 17.636], [2.975, 2.221, 21.361], [9.617, 3.962, 19.438], [2.973, 9.22, 21.356], [1.465, 3.972, 10.888], [5.373, 10.965, 23.366], [5.371, 7.463, 23.368], [4.566, 5.03, 11.944], [5.777, 7.496, 18.05], [1.561, 10.971, 21.843], [3.161, 2.122, 19.294], [8.224, 5.717, 21.364], [10.622, 7.467, 23.369], [4.31, 7.494, 19.493], [8.179, 7.472, 23.319], [2.169, 2.794, 17.519], [6.814, 3.965, 21.844], [8.498, 2.237, 19.275], [1.564, 3.972, 21.845], [7.128, 11.01, 19.698], [7.051, 7.258, 19.626], [8.226, 2.22, 21.362], [7.15, 9.201, 17.878], [8.183, 3.969, 23.32], [3.254, 5.762, 19.272], [4.224, 9.214, 22.942], [9.474, 9.218, 22.947], [8.506, 5.769, 19.238], [6.81, 7.465, 21.844], [9.477, 5.717, 22.948], [2.93, 7.47, 23.312], [4.229, 2.215, 22.944], [1.77, 7.448, 19.623], [0.666, 4.14, 18.1], [6.812, 10.966, 21.843], [0.445, 9.22, 21.557], [9.942, 3.1, 16.874], [7.092, 3.98, 19.737], [1.94, 9.089, 17.56], [6.179, 7.486, 15.939], [9.478, 2.22, 22.948], [3.096, 9.249, 19.218], [0.447, 2.224, 21.557], [2.975, 5.715, 21.359], [1.559, 7.469, 21.84], [4.61, 9.169, 17.676], [7.354, 5.355, 17.522], [0.445, 5.719, 21.555], [7.651, 9.004, 10.671], [5.84, 5.483, 15.332], [5.315, 3.585, 16.107], [1.75, 5.145, 13.083], [9.542, 8.998, 17.226], [3.762, 5.571, 14.935], [8.916, 4.704, 16.019], [7.047, 2.065, 15.512], [6.143, 10.726, 15.993], [3.239, 3.863, 16.01], [4.685, 2.094, 17.925], [4.292, 3.973, 19.535], [0.571, 0.741, 16.418], [7.438, 4.022, 14.767], [4.776, 5.706, 17.754], [2.321, 9.609, 11.558], [3.541, 8.45, 15.236], [6.25, 2.932, 12.03]]}, "run_times": ["melt and quench of 2 cells with the learned potential PET-MAD, 64 runs (162 atoms): 2,210 to 11,181 s each on 4 vCPUs (AMD EPYC, Intel Xeon).", "r²SCAN relaxation, 127 runs (162 atoms): 112 to 1,257 s each on 16 vCPUs (AMD EPYC, Intel Xeon).", "HSE06 single point, 4 runs (162 atoms): 539 to 985 s each on 16 vCPUs (AMD EPYC, Intel Xeon)."]}